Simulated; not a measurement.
{"formula": "LiAl(PO4)(OH)", "space_group": "P-1", "property": "orbital make-up of the electronic states", "method": {"name": "r²SCAN, with Löwdin's projections of the states", "program": "our DFT code", "known_error": "In our tests on 61 crystals, our DFT code and VASP agreed within 0.05 eV on a centre and 1 point on a share nine times in ten, but another choice of orbitals often changes a share by 10 to 60% of itself, and typically moves a centre by 0.1 eV, or by 0.3 for an early metal's d and 0.7 for a metal's p."}, "notes": ["Our DFT code projects the states on free atoms' orbitals, made orthogonal by Löwdin's method, and our own script averages over energy, so counts and shares are approximate.", "A shell's centre is the mean energy of the middle 80% of its filled states, over all its element's atoms, and its marks are the means around their 10% and 90% points. Its count includes its share of the bonds, so a formally empty shell has one too.", "What a shell has below the lowest energy that is counted, as in the 2s bands of N, O and F, is left out, so its count can be short.", "Energies are from the valence-band top, and states are counted down to −12 eV. A shell may have gaps between its marks, so its centre is a mean and needn't be a level. Weight in a distant band can pull a mark far out, and the centre too.", "The shares of the highest filled and the lowest empty state are means over any states that are degenerate with them. Those within 0.3 eV can differ, since a flatter band nearby can outweigh that state.", "The remaining notes are on the crystal's structure and ground state.", "The gap in r²SCAN is typically 20 to 30% too narrow, by our tests."], "caution": "Some of these results are doubtful; see the notes after them.", "structure": {"cell": {"a": 5.032, "b": 5.192, "c": 7.037, "alpha": 106.55, "beta": 109.33, "gamma": 97.93}, "sites": [["Li", "2i", 0.2508, 0.6088, 0.1837], ["Al", "1a", 0, 0, 0], ["Al", "1b", 0, 0, 0.5], ["H", "2i", 0.3407, 0.0703, 0.347], ["P", "2i", 0.3255, 0.6411, 0.7674], ["O", "2i", 0.1211, 0.673, 0.8905], ["O", "2i", 0.139, 0.9594, 0.2746], ["O", "2i", 0.2611, 0.7902, 0.6047], ["O", "2i", 0.3034, 0.3319, 0.6611], ["O", "2i", 0.3562, 0.2392, 0.0724]], "relaxed_in": "r²SCAN", "starting_structure": "a measured one from the Crystallography Open Database"}, "values": {"filled_shells": {"Al 3p": {"electrons_per_atom": 0.7, "centre_eV": -4.98, "lower_mark_eV": -7.7, "upper_mark_eV": -2.5}, "H 1s": {"electrons_per_atom": 0.3, "centre_eV": -5.65, "lower_mark_eV": -6.6, "upper_mark_eV": -4.1}, "P 3p": {"electrons_per_atom": 1.1, "centre_eV": -5.26, "lower_mark_eV": -6.7, "upper_mark_eV": -2.7}, "O 2p": {"electrons_per_atom": 5.1, "centre_eV": -2.91, "lower_mark_eV": -6.5, "upper_mark_eV": -0.6}}, "shares_within_0.3_eV_of_the_valence_band_top_percent": {"O 2p": 98, "the rest": 1}, "shares_within_0.3_eV_of_the_conduction_band_bottom_percent": {"H 1s": 8, "O 2p": 4, "Al 3p": 1, "P 3p": 1, "the rest": 85}, "shares_of_the_highest_filled_state_percent": {"O 2p": 98, "the rest": 1}, "shares_of_the_lowest_empty_state_percent": {"H 1s": 8, "O 2p": 2, "P 3p": 1, "the rest": 89}}, "ground_state": {"method": "r²SCAN", "program": "our DFT code", "energy_above_hull_meV_per_atom": 0, "magnetic_order": "none"}, "notes_on_the_results": {"notes": ["The rest of the states lies in shells that aren't named, such as most elements' outer s, or in no orbital, as between the atoms. At the conduction-band bottom it is so large that the named shells are a poor description. Most metals' empty p shells aren't projected on, so their neighbours' counts and shares take in part of that weight."]}, "run_times": {"this_property": ["Our DFT code, r²SCAN single point with density of states (18 atoms, 120 k-points, 1,296-point k-mesh for the density of states): 41 s on 16 vCPUs (AMD EPYC)."]}}